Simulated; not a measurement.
{"material": "amorphous Zr₆₇Al₃₃ oxynitride with 49% N", "nominal_atomic_percent": {"Al": 13.34, "N": 29.19, "O": 30.38, "Zr": 27.08}, "how_its_cells_were_made": "The learned potential PET-MAD-S 1.6 cooled 6 melts of about 100 atoms (starting temperature 3800 to 4100 K) at 84 to 270 K/ps, with its pressure corrected to DFT's, to 45% of their starting temperature, and then to 300 K in a few ps. VASP, in r²SCAN+rVV10 without spin, then relaxed each glass's atoms and volume at 0 K. Springs kept the hot anions from pairing. So fast a quench leaves more disorder than a real glass has, and the composition may really crystallise or unmix.", "cell": "Number 1 of 6. One cell's values scatter about the glass's.", "atoms_in_the_cell": {"Al": 13, "N": 29, "O": 30, "Zr": 27}, "structure": {"method": "A learned potential's quench, last relaxed in r²SCAN+rVV10 by our DFT code.", "cubic_cell_side_angstrom": 10.773, "positions_angstrom": {"Al": [[9.56, 2.85, 4.98], [4.13, 9.09, 3.42], [5.08, 0.42, 9.04], [2.33, 10.75, 8.53], [2.06, 6.61, 0.24], [4.85, 10.01, 6.22], [4.28, 3.79, 2.09], [0.28, 2.56, 7.65], [7.91, 10.0, 9.51], [10.57, 5.98, 5.46], [2.4, 0.67, 6.04], [9.91, 8.51, 4.69], [7.33, 7.12, 9.9]], "N": [[3.15, 10.03, 6.94], [0.78, 7.64, 4.53], [9.37, 10.01, 10.64], [0.9, 9.26, 8.34], [5.74, 8.53, 2.37], [3.11, 7.17, 7.61], [2.8, 3.09, 3.03], [8.75, 2.07, 0.83], [4.05, 9.83, 9.99], [4.02, 4.5, 7.85], [10.67, 9.93, 5.59], [3.71, 1.54, 8.72], [3.81, 6.78, 10.42], [5.16, 10.39, 4.43], [6.57, 0.6, 10.14], [3.55, 2.1, 5.64], [6.46, 5.97, 0.36], [7.72, 4.25, 2.78], [0.42, 6.63, 7.16], [6.25, 6.67, 8.45], [8.98, 7.13, 5.43], [0.59, 10.45, 1.78], [4.11, 3.79, 0.24], [7.63, 9.73, 5.68], [9.1, 7.15, 10.58], [3.6, 7.91, 4.83], [2.23, 0.18, 4.23], [1.18, 1.04, 7.39], [0.82, 5.03, 4.1]], "O": [[5.72, 0.42, 7.33], [3.08, 5.36, 5.37], [1.4, 3.55, 8.92], [8.76, 8.67, 8.24], [3.89, 10.65, 1.94], [6.27, 3.21, 8.89], [6.42, 6.46, 5.39], [6.67, 8.78, 10.15], [9.57, 2.02, 6.56], [10.29, 4.86, 1.23], [1.71, 0.5, 10.23], [8.5, 6.89, 2.61], [3.03, 8.18, 2.2], [8.32, 0.49, 8.21], [1.99, 5.7, 1.72], [0.19, 2.37, 3.96], [6.48, 2.62, 6.05], [0.93, 2.77, 0.59], [10.04, 2.25, 9.18], [1.02, 8.1, 0.31], [4.56, 5.41, 2.8], [1.02, 5.9, 9.72], [0.87, 3.88, 6.59], [6.98, 0.16, 2.2], [5.41, 2.46, 2.56], [5.45, 8.51, 6.9], [8.39, 1.65, 4.27], [9.29, 9.35, 3.22], [8.58, 4.32, 9.95], [9.26, 4.55, 5.26]], "Zr": [[7.49, 2.25, 2.5], [0.97, 3.99, 2.41], [10.29, 10.54, 7.42], [4.52, 8.02, 8.9], [7.92, 2.26, 9.67], [2.34, 9.76, 0.82], [2.75, 2.6, 10.14], [8.3, 5.43, 1.18], [7.56, 0.98, 6.27], [4.52, 6.63, 6.12], [9.84, 8.57, 1.22], [7.89, 5.73, 4.24], [7.07, 9.57, 3.63], [10.53, 4.12, 10.2], [7.5, 7.9, 6.71], [1.79, 8.39, 6.37], [2.2, 3.63, 5.04], [5.67, 10.13, 0.81], [3.98, 1.3, 3.68], [5.27, 4.9, 9.53], [4.83, 2.7, 7.24], [2.28, 6.64, 3.66], [2.01, 5.36, 7.85], [10.48, 0.91, 0.36], [0.33, 0.25, 3.79], [10.57, 7.65, 8.94], [4.95, 6.78, 1.47]]}}, "density": {"method": "The volume that VASP's r²SCAN+rVV10 gave after the learned potential's quench.", "known_error": "It was 4% from the measured density (root mean square) in 45 oxide glasses and dense films.", "g_per_cm3": 4.91}, "thermal_conductivity": {"method": "Calculated by the harmonic theory of Allen and Feldman, in r²SCAN+rVV10 without spin, by our plane-wave PAW DFT code. That relaxed the cell's atoms again at its volume, to 0.003 eV/Å, and found its force constants by perturbation theory, at 500 eV and Γ. They were interpolated to 4×4×4 wavevectors, with the long-ranged forces of the Born charges. A mode's diffusivity sums its couplings to the others by the heat flux, and we gave that sum's delta function a Gaussian's standard deviation of 1.3 meV, which is four spacings of the lower half of the modes. The modes have Bose–Einstein statistics, and the structure is frozen at every temperature. Anharmonicity, the long free paths of sound waves, any electrons' heat and a film's interfaces are left out.", "known_error": "It usually reads low, and it failed its check on films. For about 55 bulk oxide glasses at room temperature, it gave a median 0.8 of the measured value, and 0.65 to 1.1 for eight in ten. About a quarter of those were measured as diffusivities, which we multiplied by our own heat capacities. For 19 oxide and nitride films the median was 0.8 too, but that range was 0.5 to 1.6, and it predicted the changes between one laboratory's films no better than assuming none. In–Zn and In–Ga–Zn oxides read 0.45 to 0.75, and no oxide of Hf or Zr could be checked. Other temperatures are nearly unchecked, and the cold values can be much lower still, as Si₃N₄'s was at 100 K.", "at_300_k_w_per_m_k": 0.981, "along_x_y_and_z_at_300_k_w_per_m_k": [0.984, 0.976, 0.983], "by_temperature_w_per_m_k": {"100 K": 0.468, "150 K": 0.664, "200 K": 0.806, "250 K": 0.908, "300 K": 0.981, "400 K": 1.07, "500 K": 1.12, "600 K": 1.16}}, "dielectric_response": {"method": "Perturbation theory in r²SCAN+rVV10 by our DFT code, on a shifted 2×2×2 mesh, with the ions' part from the harmonic modes at Γ. One soft mode can dominate that part in a cell.", "known_error": "These weren't themselves checked against measurements. In 356 oxide cells both constants were a median 2% above those of a method in VASP, whose static constant erred by about 25% against measured oxides. That one was 1.6 to 1.8 times too high for five of nine films with much La or Zr, and only 0.4 to 0.6 of the four highest measured constants, those of Nb₂O₅, SrTa₂O₆, LaLuO₃ and a bismuth borate.", "electronic_dielectric_constant": 5.66, "static_dielectric_constant": 27.6, "mean_born_charges_e": {"Al": 2.93, "N": -3.2, "O": -2.59, "Zr": 4.91}}, "notes_on_the_results": {"remarks": ["2 of the 6 melts showed Bragg peaks at first, and ended amorphous only when cooled again, faster."]}, "run_times": ["r²SCAN+rVV10 relaxation, perturbation theory with a field and Allen–Feldman sums in our DFT code (99 atoms): 489 s on 16 vCPUs (AMD EPYC)."]}